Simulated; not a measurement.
{"formula": "ScGaAl", "space_group": "P-6m2", "property": "orbital make-up of the electronic states", "method": {"name": "r²SCAN, with Löwdin's projections of the states", "program": "our DFT code", "known_error": "In our tests on 61 crystals, our DFT code and VASP agreed within 0.05 eV on a centre and 1 point on a share nine times in ten, but another choice of orbitals often changes a share by 10 to 60% of itself, and typically moves a centre by 0.1 eV, or by 0.3 for an early metal's d and 0.7 for a metal's p."}, "notes": ["Our DFT code projects the states on free atoms' orbitals, made orthogonal by Löwdin's method, and our own script averages over energy, so counts and shares are approximate.", "A shell's centre is the mean energy of the middle 80% of its filled states, over all its element's atoms, and its marks are the means around their 10% and 90% points. Its count includes its share of the bonds, so a formally empty shell has one too.", "Energies are from the Fermi level, and states are counted down to −17 eV. A shell may have gaps between its marks, so its centre is a mean and needn't be a level. Weight in a distant band can pull a mark far out, and the centre too.", "Densities of states are of both spins, and are converged to about 5%, except beside narrow peaks and in dips. Those at the Fermi level are averaged over about 0.1 eV, so beside a steep edge they take in its tail.", "The rest of the states lies in shells that aren't named, such as most elements' outer s, or in no orbital, as between the atoms. Most metals' empty p shells aren't projected on, so their neighbours' counts and shares take in part of that weight.", "The d shell of Sc is wide enough to take in part of the neighbours' states, so its weight in the filled states and at the Fermi level can be too high."], "structure": {"cell": {"a": 4.347, "c": 3.25}, "sites": [["Sc", "1a", 0, 0, 0], ["Ga", "1d", "1/3", "2/3", 0.5], ["Al", "1f", "2/3", "1/3", 0.5]], "relaxed_in": "r²SCAN", "starting_structure": "a calculated one from the Alexandria database"}, "values": {"filled_shells": {"Sc 3d": {"electrons_per_atom": 2.0, "centre_eV": -1.87, "lower_mark_eV": -5.8, "upper_mark_eV": -0.3}, "Ga 4s": {"electrons_per_atom": 1.0, "centre_eV": -7.41, "lower_mark_eV": -9.5, "upper_mark_eV": -3.4}, "Ga 4p": {"electrons_per_atom": 2.4, "centre_eV": -3.36, "lower_mark_eV": -7.1, "upper_mark_eV": -1.0}, "Al 3p": {"electrons_per_atom": 2.2, "centre_eV": -3.57, "lower_mark_eV": -8.1, "upper_mark_eV": -1.0}}, "states_at_the_fermi_level_per_eV_per_atom": 0.38, "mean_states_per_eV_per_atom_in_ranges_from_the_fermi_level": {"−1.5 to 0 eV": 0.44, "−0.3 to 0 eV": 0.38, "0 to 0.3 eV": 0.32, "0 to 1.5 eV": 0.44}, "shares_at_the_fermi_level_percent": {"Sc 3d": 61, "Ga 4p": 16, "Al 3p": 15, "Ga 4s": 2, "the rest": 7}, "states_at_the_fermi_level_per_eV_per_atom_of_its_element": {"Sc 3d": 0.68, "Ga 4s": 0.02, "Ga 4p": 0.18, "Al 3p": 0.17}}, "ground_state": {"method": "r²SCAN", "program": "our DFT code", "energy_above_hull_meV_per_atom": 15, "magnetic_order": "none"}, "notes_on_the_results": {"notes": ["Within 1.5 eV of the Fermi level the density of states, per eV and atom and averaged over about 0.1 eV, is highest (0.91) at the upper end of that range. Within 1.5 eV of the Fermi level it is lowest (0.29) at +0.35 eV.", "The remaining notes are on the crystal's structure and ground state.", "Another structure of this formula, one from Alexandria in space group Pnma, lies 11 meV per atom below the crystal."]}, "run_times": {"this_property": ["Our DFT code, r²SCAN single point with density of states (3 atoms, 1,100 k-points, 5,780-point k-mesh for the density of states): 17 s on 4 vCPUs (AMD EPYC)."]}}